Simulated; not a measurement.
{"formula": "V2Fe4Al3", "space_group": "P-3m1", "property": "altermagnetism and spin splitting", "method": {"name": "r²SCAN", "program": "dft", "known_error": "Its classing of a given order agreed with a second analysis for all 137 antiferromagnets in our tests, so it is as sure as the calculated order and structure."}, "notes": ["The remaining notes are on the crystal's structure and ground state.", "r²SCAN puts the magnetic metals Cr, Fe and Co too low in energy beside many of their compounds, so one that has been made can seem unstable, most of all where that element is among its competing phases.", "r²SCAN can give a metal moments that are too large, or that the real one lacks, and can choose the wrong order."], "caution": "The crystal's structure or ground state is in some doubt; see the notes after the results.", "values": {"is_altermagnet": false, "largest_spin_moment_within_a_sphere_μB": 2.04}, "structure": {"cell": {"a": 4.114, "c": 7.59}, "sites": [["V", "2d", "1/3", "2/3", 0.2112], ["Fe", "2c", 0, 0, 0.339], ["Fe", "2d", "1/3", "2/3", 0.8932], ["Al", "1a", 0, 0, 0], ["Al", "2d", "1/3", "2/3", 0.5707]], "relaxed_in": "r²SCAN", "starting_structure": "a calculated one from the Alexandria database"}, "ground_state": {"method": "r²SCAN", "program": "dft", "energy_above_hull_meV_per_atom": 35, "magnetic_order": "antiferromagnetic"}, "notes_on_the_results": {"notes": ["In the calculated order, spins are parallel out to 2.44 Å, and opposed in 1/3 of the Fe2–Fe2 pairs at 2.88 Å and in 1/3 of the Fe1–Fe2 pairs at 2.96 Å. An element's sites are numbered as they come in the structure. The real crystal's pattern can be another.", "It isn't an altermagnet, since a translation takes one spin's atoms to the other's, which makes the two spins' bands the same at every k-point. None of the orders that were searched is one.", "The remaining notes are on the crystal's structure and ground state.", "In its magnetic order, a distortion strains the crystal by up to 1.0% and shifts atoms by up to 0.01 Å, which is averaged out in the structure that is given."]}}